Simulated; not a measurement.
{"material": "amorphous Si₆₇B₂₆Al₇ oxide", "family": "silicate glasses and oxynitrides", "design": {"base": "Si", "second": "B", "second_percent": 26, "third": "Al", "third_percent": 7, "fourth": null, "fourth_percent": 0, "nitrogen": 0}, "nominal_atomic_percent": {"Al": 2.47, "B": 9.17, "O": 64.73, "Si": 23.63}, "method": "One cell of this glass, which learned potentials quenched from the melt and DFT then relaxed. One cell's values scatter about the glass's. Springs kept the hot anions from pairing. So fast a quench leaves more disorder than a real glass has, and the composition may really crystallise or unmix. VASP then calculated the cells in r²SCAN+rVV10 at one k-point, without spin. A cell counts as relaxed if no force is over 0.15 eV/Å. A learned potential proposes how the ions follow a strain or a field, and directions in which it slides are pinned. That can leave one cell's modulus a fifth too high. The moduli are Voigt's averages, an upper bound. Neighbours are counted within 1.32 times the cation's usual distance to its three nearest anions, and their means are over the cations. The mean bond length averages each kind of bond's median. The formation energy is from the elements' crystals and molecules, whose runs had their own cutoff and k-meshes, with no correction. The electrons' responses are plain r²SCAN's. The spectrum is of independent electrons on a finer mesh, with the empty bands raised by HSE06's shift. Tauc's line is fitted where α is 30,000 to 200,000 per cm, and no gap is given where it ends well below the cells' lowest transitions. The index is at 633 nm, from ε∞ in a finite field, with that spectrum's dispersion.", "check_against_measurements": {"summary": "Against measurements on dense films and bulk glasses of oxides and oxynitrides, this method's mean error, and its root-mean-square error in a change, were: density 1% low and 5% (45 cases); Young's modulus 18% low and 21% (29 cases); index 1% high and 3% (34 cases); dielectric constant κ 3% low and 37% (76 cases); Tauc gap 13% low and 23% (31 cases, and 1 with no value). Over amorphous materials of all sorts, they were 1% high and 2% for 50 bond lengths, and 1% high and 13% for 53 coordination numbers. No formation energy or thermal conductivity was compared.", "properties": {"density": {"bar": "met", "least_change_taken_as_resolved": "12%"}, "Young's modulus": {"bar": "missed, with an error in a change of 21% (23% among films), against a bar of 11% and 64% for predicting no change", "least_change_taken_as_resolved": "26%"}, "refractive index": {"bar": "missed, with an error in a change of 4.1% among films, against a bar of 3.5% and 19% for predicting no change", "least_change_taken_as_resolved": "7%"}, "dielectric constant κ": {"bar": "missed, with an error in a change of 37% (45% among films), against a bar of 15% and 90% for predicting no change", "least_change_taken_as_resolved": "57%"}, "Tauc gap": {"bar": "missed, with an error in a change of 23%, against a bar of 9% and 39% for predicting no change", "least_change_taken_as_resolved": "26%"}, "mean bond length": {"bar": "missed, with an error in a change of 2.7% among films, against a bar of 2% and 22% for predicting no change", "least_change_taken_as_resolved": "4%"}, "mean coordination number": {"bar": "missed, with an error in a change of 13% (15% among films), against a bar of 10% and 69% for predicting no change", "least_change_taken_as_resolved": "17%"}}}, "atoms_in_the_cell": {"Al": 3, "B": 9, "O": 66, "Si": 24}, "density_g_per_cm3": 2.156, "youngs_modulus_gpa": 56.249, "mean_coordination": 3.75, "mean_bond_length_angstrom": 1.578, "formation_energy_ev_per_atom": -2.889, "bulk_modulus_gpa": 28.668, "shear_modulus_gpa": 23.977, "failures": [], "structure_from_the_learned_potential": {"cubic_cell_side_angstrom": 11.348, "positions_angstrom": {"Al": [[2.168, 8.948, 1.525], [8.254, 1.481, 10.338], [3.568, 10.953, 7.842]], "B": [[9.233, 8.146, 11.11], [9.564, 6.018, 7.994], [1.99, 4.765, 6.195], [6.401, 5.807, 0.566], [4.966, 7.844, 8.234], [11.336, 10.427, 2.142], [3.91, 5.976, 7.348], [10.475, 11.346, 9.028], [2.068, 10.048, 6.039]], "O": [[3.5, 11.195, 9.596], [2.612, 3.288, 8.685], [5.168, 3.12, 8.156], [0.883, 9.941, 5.365], [10.464, 8.375, 10.577], [4.319, 3.654, 10.592], [7.742, 10.418, 7.232], [3.435, 9.449, 0.223], [8.773, 3.355, 4.89], [7.327, 8.717, 3.15], [0.988, 5.66, 5.951], [9.646, 9.963, 5.421], [9.892, 1.311, 9.259], [0.613, 9.779, 0.95], [0.72, 1.705, 7.957], [8.244, 7.838, 10.249], [10.9, 2.763, 0.996], [9.037, 8.282, 1.105], [2.936, 0.608, 0.763], [2.182, 9.979, 7.359], [11.208, 3.591, 9.649], [4.858, 9.663, 3.304], [10.88, 2.659, 3.586], [11.24, 0.412, 2.128], [9.805, 6.156, 6.663], [4.122, 5.44, 8.599], [10.219, 10.674, 7.906], [1.777, 3.41, 6.244], [7.522, 3.19, 7.104], [10.961, 7.692, 4.893], [6.107, 1.124, 6.695], [10.42, 5.25, 4.219], [7.057, 1.567, 9.14], [3.209, 10.344, 5.297], [6.246, 7.603, 8.596], [4.273, 2.709, 1.718], [10.899, 9.602, 3.101], [1.777, 2.237, 2.381], [1.576, 8.76, 10.051], [10.046, 3.26, 7.308], [3.731, 0.701, 3.315], [6.599, 5.824, 10.554], [5.393, 0.053, 0.138], [3.172, 1.178, 7.131], [5.633, 4.857, 1.154], [2.972, 4.9, 1.144], [5.087, 10.204, 7.323], [6.641, 9.232, 0.684], [10.609, 5.987, 8.891], [9.104, 1.097, 6.236], [8.046, 0.081, 11.334], [9.041, 4.052, 2.312], [6.569, 10.558, 4.996], [4.149, 8.589, 9.074], [9.941, 5.066, 0.03], [3.246, 5.282, 6.386], [6.845, 11.177, 2.386], [6.946, 6.71, 1.427], [1.807, 7.281, 1.5], [2.32, 9.863, 2.912], [8.488, 2.893, 11.273], [8.269, 5.953, 8.439], [4.396, 7.232, 7.137], [3.336, 6.91, 10.843], [11.206, 10.874, 10.062], [1.064, 5.658, 10.812]], "Si": [[11.041, 5.116, 10.183], [0.197, 2.007, 2.269], [7.327, 6.783, 9.455], [0.27, 9.453, 10.68], [10.938, 9.288, 4.714], [9.544, 3.677, 0.81], [8.84, 2.697, 6.346], [9.78, 3.851, 3.744], [9.169, 10.881, 6.655], [3.201, 1.563, 2.063], [2.242, 6.148, 0.45], [6.427, 10.047, 3.496], [4.305, 4.031, 0.801], [10.824, 2.544, 8.517], [2.161, 2.339, 7.44], [3.143, 8.391, 10.264], [3.531, 10.492, 3.742], [3.869, 11.101, 11.113], [6.311, 10.875, 6.576], [6.443, 2.224, 7.826], [6.78, 10.858, 0.777], [4.069, 3.87, 9.026], [10.89, 6.182, 5.454], [7.481, 8.203, 1.618]]}}, "structure_relaxed_by_dft": {"cubic_cell_side_angstrom": 11.369, "positions_angstrom": {"Al": [[2.168, 8.976, 1.525], [8.264, 1.489, 10.358], [3.578, 10.972, 7.859]], "B": [[9.26, 8.16, 11.125], [9.57, 6.022, 8.007], [1.982, 4.772, 6.224], [6.41, 5.817, 0.56], [4.983, 7.866, 8.265], [11.354, 10.446, 2.154], [3.912, 5.988, 7.378], [10.485, 0.012, 9.055], [2.089, 10.056, 6.046]], "O": [[3.522, 11.218, 9.611], [2.624, 3.28, 8.704], [5.178, 3.114, 8.175], [0.905, 9.935, 5.37], [10.492, 8.412, 10.596], [4.328, 3.651, 10.612], [7.756, 10.439, 7.228], [3.444, 9.477, 0.226], [8.812, 3.376, 4.917], [7.339, 8.729, 3.151], [0.968, 5.657, 5.985], [9.686, 10.002, 5.433], [9.902, 1.326, 9.285], [0.614, 9.804, 0.955], [0.717, 1.708, 7.99], [8.28, 7.837, 10.259], [10.91, 2.759, 0.994], [9.058, 8.296, 1.102], [2.95, 0.611, 0.757], [2.206, 9.982, 7.37], [11.235, 3.606, 9.675], [4.866, 9.69, 3.288], [10.896, 2.661, 3.588], [11.24, 0.407, 2.135], [9.812, 6.15, 6.674], [4.135, 5.44, 8.626], [10.227, 10.711, 7.932], [1.775, 3.412, 6.272], [7.538, 3.184, 7.123], [10.967, 7.702, 4.921], [6.122, 1.122, 6.702], [10.453, 5.258, 4.225], [7.075, 1.557, 9.149], [3.227, 10.366, 5.297], [6.264, 7.633, 8.631], [4.266, 2.722, 1.716], [10.935, 9.613, 3.116], [1.767, 2.218, 2.378], [1.589, 8.809, 10.073], [10.064, 3.268, 7.34], [3.742, 0.706, 3.312], [6.612, 5.833, 10.569], [5.408, 0.044, 0.142], [3.166, 1.168, 7.148], [5.628, 4.876, 1.149], [2.968, 4.915, 1.123], [5.098, 10.225, 7.335], [6.664, 9.241, 0.677], [10.614, 5.998, 8.912], [9.124, 1.107, 6.252], [8.064, 0.077, 11.341], [9.065, 4.06, 2.319], [6.573, 10.58, 4.995], [4.166, 8.616, 9.101], [9.96, 5.071, 0.032], [3.234, 5.298, 6.423], [6.867, 11.181, 2.378], [6.967, 6.72, 1.418], [1.811, 7.31, 1.488], [2.326, 9.899, 2.905], [8.498, 2.902, 11.294], [8.274, 5.951, 8.455], [4.403, 7.245, 7.176], [3.334, 6.935, 10.853], [11.226, 10.911, 10.084], [1.056, 5.688, 10.824]], "Si": [[11.057, 5.133, 10.202], [0.185, 2.001, 2.268], [7.343, 6.793, 9.473], [0.275, 9.49, 10.703], [10.97, 9.297, 4.73], [9.559, 3.682, 0.812], [8.865, 2.709, 6.369], [9.804, 3.861, 3.753], [9.19, 10.91, 6.668], [3.203, 1.568, 2.062], [2.239, 6.171, 0.438], [6.439, 10.059, 3.495], [4.304, 4.043, 0.799], [10.846, 2.553, 8.55], [2.157, 2.335, 7.461], [3.154, 8.422, 10.283], [3.542, 10.517, 3.74], [3.883, 11.123, 11.133], [6.322, 10.892, 6.577], [6.454, 2.219, 7.838], [6.801, 10.868, 0.767], [4.081, 3.869, 9.047], [10.903, 6.186, 5.472], [7.503, 8.209, 1.619]]}}, "run_times": ["melt and quench on the learned potential PET-MAD-S 1.6 (with VASP's single points, to correct its pressure), 6 runs (102 atoms): 5,952 to 9,011 s each on 4 vCPUs (AMD EPYC).", "r²SCAN+rVV10 relaxation in VASP, 6 runs (102 atoms): 217 to 801 s each on 16 vCPUs (AMD EPYC, Intel Xeon).", "r²SCAN response to a field in VASP, 4 runs (102 atoms): 615 to 1,284 s each on 16 vCPUs (AMD EPYC, Intel Xeon).", "r²SCAN response to a field in VASP (again, by damped steps, as the Born charges had missed their sum rule), 4 runs (102 atoms): 916 to 2,418 s each on 16 vCPUs (AMD EPYC, Intel Xeon).", "r²SCAN+rVV10 force constants in VASP, 4 runs (102 atoms): 387 to 730 s each on 16 vCPUs (AMD EPYC, Intel Xeon).", "r²SCAN+rVV10 elastic constants in VASP, 6 runs (102 atoms): 572 to 1,639 s each on 16 vCPUs (AMD EPYC, Intel Xeon).", "HSE06 levels in VASP, 4 runs (102 atoms): 116 to 135 s each on 16 vCPUs (Intel Xeon).", "r²SCAN optical spectrum in VASP, 4 runs (102 atoms): 394 to 820 s each on 16 vCPUs (AMD EPYC, Intel Xeon)."]}